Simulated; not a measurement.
{"formula": "MnGa2Se4", "space_group": "I-4", "property": "surface energy and band edges", "of": {"face": "(1 1 0)", "terminations": ["GaSe2, with MnGaSe2 at 2.02 Å beneath it as cut", "MnGaSe2, with GaSe2 at 2.02 Å beneath it as cut"]}, "method": {"name": "r²SCAN on a slab", "program": "dft"}, "notes": ["The cut breaks 4.6 Ga–Se (2.42 Å) and 2.3 Mn–Se (2.54 Å) bonds per nm², for the two new faces together.", "The slab's two sides differ, so its energy and stress are their means, and any pair of numbers is in the order of the terminations.", "The slab is bare and stoichiometric. A learned potential (PET-OMat) chose its cut.", "The remaining notes are on the crystal's structure and ground state.", "r²SCAN can choose the wrong magnetic order, or give one to a crystal that really has none."], "caution": "Some of these results are doubtful; see the notes after them.", "structure": {"cell": {"a": 5.699, "c": 10.851}, "sites": [["Mn", "2a", 0, 0, 0], ["Ga", "2b", 0, 0, 0.5], ["Ga", "2c", 0, 0.5, 0.25], ["Se", "8g", 0.2345, 0.2468, 0.6335]], "relaxed_in": "r²SCAN", "starting_structure": "a measured one from the Crystallography Open Database", "slab": {"atoms": 70, "thickness_A": 20.1, "surface_cell": {"a": 6.76, "b": 13.25, "gamma": 77.6}}}, "values": {"mean_surface_energy_J_per_m2": null, "ionisation_energy_eV": null, "electron_affinity_eV": null}, "ground_state": {"method": "r²SCAN", "program": "dft", "energy_above_hull_meV_per_atom": 0, "magnetic_order": "antiferromagnetic"}, "notes_on_the_results": {"notes": ["As cut, the slab has an electric field inside, from a polar cut or from charge that passes between its sides, and it wasn't relaxed. Another termination of this face needn't have one. Such a field tilts a slab's levels, and makes its energy depend on its thickness. So its figures are unreliable, and none is given as a value.", "The remaining notes are on the crystal's structure and ground state.", "Without a U, the gap in r²SCAN of a compound with moments on an open d shell can be several times too narrow."], "on_the_method": {"known_error": "None applies, since it gives no value."}}, "run_times": {"this_property": ["The learned potential PET-OMat, first guess at the structure, which DFT may not use (14 atoms): 7 s on 4 vCPUs (Intel Xeon).", "The learned potential PET-OMat, screening and relaxations of candidate slabs, 5 runs (at most 96 atoms): from 73 s (1 face) to 3.9 min (13 faces) on 16 vCPUs, summing to 9.2 min.", "r²SCAN single point, 24 runs (spin-polarised): from 17 s (14 atoms, 32 k-points) to 12 min (70 atoms, 40 k-points, cell with vacuum) on 16 vCPUs (AMD EPYC), summing to 78 min.", "r²SCAN relaxation in a fixed cell, 4 runs (4 k-points, spin-polarised, cell with vacuum): from 69 s (56 atoms, 5 steps) to 12 min (84 atoms, 9 steps) on 16 vCPUs, summing to 18 min.", "r²SCAN single point with band energies, 2 runs (84 atoms, bands at 14 k-points, spin-polarised, cell with vacuum): 6.8 min (4 k-points) and 11 min (9 k-points) on 16 vCPUs (AMD EPYC).", "r²SCAN single point with band energies (14 atoms, 24 k-points, bands at 1 k-point, spin-polarised): 31 s on 4 vCPUs (AMD EPYC).", "HSE06 single point with band energies (14 atoms, 24 k-points, bands at 6 k-points, spin-polarised): 2.3 min on 16 vCPUs (AMD EPYC).", "HSE06 single point, 2 runs (56 atoms, spin-polarised, cell with vacuum): 83 min (2 k-points) and 4.6 h (4 k-points) on 32 vCPUs (Intel Xeon).", "Together these used 225 vCPU-hours.", "These runs were for 7 cuts of its faces together."]}}